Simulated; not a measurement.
{"formula": "K2SO3", "space_group": "P-3m1", "property": "effective masses", "method": {"name": "r²SCAN without spin–orbit coupling or phonons, as the bare bands' conductivity masses, averaged over each edge's carriers at 300 K", "program": "The DFT code and BoltzTraP2 26.3.1", "known_error": "We have no test on bands as narrow as its holes', whose masses depend strongly on the functional, and whose real carriers often hop as small polarons, while in our tests the electrons' masses of 12 semiconductors were 8% off HSE06's."}, "notes": ["A carrier's mass is the harmonic mean over directions.", "The distance to the next band is the least at one k-point, among the states within 0.1 eV of the edge.", "The remaining notes are on the crystal's structure and ground state.", "The gap in r²SCAN is typically 20 to 30% too narrow, by our tests."], "values": {"electron_mass_mₑ": 2.3, "electron_masses_by_direction_mₑ": {"in the ab plane": 2.4, "along c": 2.2}, "electron_density_of_states_mass_mₑ": 3.4, "effective_density_of_conduction_states_at_300_K_per_cm3": 1.6e+20, "conduction_bottom_at": "K", "distance_to_the_next_conduction_band_eV": 0.45, "hole_mass_mₑ": 8.9, "hole_masses_by_direction_mₑ": {"in the ab plane": 6.7, "along c": 27}, "hole_density_of_states_mass_mₑ": 9.5, "effective_density_of_valence_states_at_300_K_per_cm3": 7.3e+20, "valence_top_at": "A", "distance_to_the_next_valence_band_eV": 0.03}, "structure": {"cell": {"a": 5.945, "c": 6.953}, "sites": [["K", "1a", 0, 0, 0], ["K", "1b", 0, 0, 0.5], ["K", "2d", "1/3", "2/3", 0.1724], ["S", "2d", "1/3", "2/3", 0.6795], ["O", "6i", 0.1973, 0.8027, 0.7682]], "relaxed_in": "r²SCAN", "starting_structure": "a calculated one from the Materials Project"}, "ground_state": {"method": "r²SCAN", "program": "dft", "energy_above_hull_meV_per_atom": 86, "magnetic_order": "none"}, "run_times": {"this_property": ["r²SCAN single point with band energies, 2 runs (12 atoms, 4×4×4 k-mesh): 5 s (bands at 1 k-point) and 13 s (bands at 38 k-points) on 4 vCPUs (AMD EPYC).", "r²SCAN single point with band energies, 4 runs (12 atoms, 4×4×4 k-mesh): from 8 s (bands at 233 k-points) to 12 s (bands at 320 k-points) on 16 vCPUs (AMD EPYC), summing to 41 s.", "BoltzTraP2, band interpolation and Boltzmann transport (12 atoms, 5 bands, 419 irreducible k-points): 5 s on 4 vCPUs (AMD EPYC).", "Together these used 12 vCPU-minutes."]}}